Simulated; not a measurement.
{"formula": "SnP3", "space_group": "R-3m", "property": "optical response and colour of a metal", "method": {"name": "r²SCAN", "program": "dft", "known_error": "In our tests on 21 metals, its reflectance near 633 nm missed the measured one by 4 percentage points in the median, but by 19 to 28 in copper, TiN and AuAl₂, and in an earlier test by 38 in VN."}, "notes": ["The spectrum is that of independent particles, without local fields or spin–orbit coupling. The free electrons' damping isn't calculated, but taken as 0.1 eV. The transitions between bands are smeared by 0.1 eV, and their lifetimes, which would smooth peaks and dips, are left out.", "A reflectance is a flat surface's at normal incidence, and the colour is that of its mirror reflection in daylight. They and ε are means over polarisations. The film is free-standing and has that mean ε, and the sunlight is AM1.5G. The sphere is far smaller than the wavelength, and a value for a range is a mean over photon energy. The dip is the lowest clear local minimum from 390 to 750 nm, and its place is only rough.", "The lowest plasmon is taken as the first energy at which ε₁ rises through zero with an ε₂ under 2, or under 5 if that zero is sharp. The strongest peak of energy loss can lie far higher. Over 8 eV ε₁ often grazes zero, so the plasmon can be many eV wide, and another zero could have counted. Its energy hasn't been tested against measurement."], "values": {"unscreened_plasma_energy_of_free_electrons_eV": 3.69, "least_unscreened_plasma_energy_over_polarisations_eV": 3.21, "polarisation_of_plasmon_and_onset": "along c", "lowest_plasmon_eV": 17.98, "interband_onset_eV": 0.33, "reflectance_percent": {"450 nm": 46, "550 nm": 40, "633 nm": 39, "650 nm": 37}, "permittivity_at_633_nm": {"ε1": 12, "ε2": 11}, "dip_in_reflectance": {"wavelength_nm": 670, "reflectance_percent": 36}, "interband_ε2": {"0.5 eV": 6.7, "0.75 eV": 9.7, "1 eV": 16, "1.25 eV": 19, "1.5 eV": 11, "2 eV": 11, "3 eV": 15, "5 eV": 13}, "colour_CIELAB": {"L*": 70, "a*": 1, "b*": -5, "C*": 5}, "sunlight_absorbed_by_an_opaque_piece_percent": 55, "daylight_through_a_10_nm_film_percent": 32, "width_of_hyperbolic_range_eV": 0.29, "absorption_of_a_small_sphere_in_water_um2_per_um3": {"400 to 700 nm": 9.5, "700 to 1350 nm": 7.1}, "mean_interband_ε2_from_800_to_2500_nm": 13}, "structure": {"cell": {"a": 7.401, "c": 10.768}, "sites": [["Sn", "6c", 0, 0, 0.2456], ["P", "18h", 0.1532, 0.8468, 0.5481]], "relaxed_in": "r²SCAN", "starting_structure": "a measured one from the Crystallography Open Database"}, "ground_state": {"method": "r²SCAN", "program": "dft", "energy_above_hull_meV_per_atom": 4, "magnetic_order": "none"}, "notes_on_the_results": {"notes": ["The free electrons' plasma energy is 3.69 eV (3.2 across c and 4.5 along c). The plasmon is given for light polarised along c, where the crystal conducts best. That polarisation's ε₁ first rises through zero at 1.13 eV, but with an ε₂ of 5.0 that is too damped to count as a plasmon. With such a loss a zero counts only if its width is under a fifth of its energy, and this one's is 0.25 eV, which depends on the assumed damping. The lowest zero that is sharp, or has little loss, is the plasmon at 17.98 eV.", "Up to 8 eV, the mean ε₂ of the transitions between bands has local peaks of 21 at 1.2 eV, 17 at 2.8 eV and 20 at 4.2 eV. For light polarised along c, the ε₂ of the transitions between bands first reaches 1 at 0.33 eV. A clear window, in which it stays under 1 just above the plasmon, is looked for only where the plasmon lies under 5 eV.", "At 633 nm, depending on the polarisation, it reflects 40% across c and 36% along c, a contrast of 5 points by the unrounded values.", "Between 0.5 and 5 eV, a small sphere of it in water absorbs with its most prominent peak at 1.06 eV, where its cross-section for each volume is 9.1 μm² per μm³ and ε is −3.0 + 5.0i for the polarisation that absorbs most. By 5 eV that cross-section has risen further, to 42. The sphere's plasmon needs ε₁ near −3.5 and a small ε₂.", "From 0.65 eV to 0.94 eV the crystal is hyperbolic: ε₁ is negative for one polarisation and positive for another, and in both larger in size than ε₂. The loss matters least at 0.76 eV, where ε is 17 + 13i across c and −26 + 13i along c. Its lower end is set by the positive ε₁, where ε is 9.0 + 9.3i across c. Its upper end is set by the positive ε₁, where ε is 21 + 21i across c."]}, "run_times": {"this_property": ["r²SCAN single point with independent-particle optics (8 atoms, 400 k-points, 49 empty bands): 4.3 min on 4 vCPUs (AMD EPYC)."]}}